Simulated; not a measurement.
{"material": "amorphous SiO₂/largely crystalline HfO₂ with an oxide layer of 50% Be and 50% Mg, at 10.9×10¹⁴ cations/cm²", "family": "thinner and thicker dipole layers between amorphous silica and largely crystalline hafnia", "design": {"dopant": "Be", "codopant": "Mg", "share": 50, "cations": 12}, "added_cations_1e14_per_cm2": {"Be": 5.44, "Mg": 5.44}, "method": "Learned potentials made this structure. NEP89 quenched the two films, and PET-MAD relaxed them, and then, with every mass set to 25 u, melted the middle of the stack at 5000 K, held it at 3200 K for 4.5 ps, cooled it to 1400 K in 9 ps and then to 100 K, and relaxed it. r²SCAN at 500 eV (PAW, Γ point, dipole correction) then relaxed it for up to 12 steps, towards 0.12 eV/Å. Atoms tagged 0 stayed where the potentials put them, and those tagged 2 moved as one body. The undoped stacks' and crystalline oxides' values were calculated beforehand in the DFT code, with the same PAW files. A threshold shift is the vacuum step of a blank, which is the same stack with a layer of HfO₂, less this stack's. The blank's layer has as many cations as this one. What HSE06 adds to the blank is taken from a blank with eight. No cell was tested for whether bonds still join the silica to the hafnia.", "check_against_measurements": "At this dose the method failed its check. With La, Al and Y, mean shifts from the blank were 0.37 V off, where predicting no shift gives 0.29, though the three came out in the measured order. From the stack with no layer, which wasn't the check's zero, they were 0.20 V off. The measured values were interpolated or scaled from other doses, and the other elements and quantities are unchecked at this one. No measured shift was compared for Be. Measured with Mg alone, in other stacks: −0.2 V (Ritzenthaler et al., ICICDT 2015) and −0.5 V (Sato et al., VLSI Symposium 2008), both at unknown doses.", "limits": "There is no silicon channel, gate metal or fixed charge, and the layer was put at the interface by hand. The potentials have no explicit long-range electrostatics. PET-MAD's energies favour large dipoles more than r²SCAN's do, so it probably exaggerates differences between layers. The slab's free faces can set its gap. The melt's height is fixed by an assumed volume for each oxide, which the added thickness mostly repeats.", "note": "This is one small glass. Its step scatters from glass to glass by 0.6 to 1.2 V, depending on the layer, so only the mean of many is a prediction. A state's shares are as the DFT code divides it among the atoms, and another division would give other shares.", "zero_of_the_shifts": "The blank only adds HfO₂ to HfO₂, which should shift nothing, yet its vacuum step lies 0.41 ± 0.05 V from that of the stack with no layer, for an unknown cause. So the zero of these shifts is unsure by about that much, and those from the blank were mostly more negative than the measured ones. This layer's mean shift is negative from the blank and positive from the stack with no layer, so the calculation doesn't show which way it moves a threshold.", "threshold_shift_of_all_cells_V": {"mean": -0.399, "standard_error": 0.084, "cells": 128, "mean_from_the_stack_with_no_layer": 0.011}, "r2SCAN": {"vacuum_step_hafnia_less_silica_eV": -3.38, "slab_gap_eV": 2.252, "highest_filled_state_shares": {"O": 0.95, "Si": 0.03, "Hf": 0.0, "Mg": 0.02, "Be": 0.0}, "lowest_empty_state_shares": {"O": 0.4, "Si": 0.0, "Hf": 0.6, "Mg": 0.0, "Be": 0.0}, "threshold_shift_V": 1.772, "largest_force_left_eV_per_angstrom": 0.107, "dopants": {"Be": {"effective_coordination_number": 3.43, "oxygen_bond_angstrom": 1.603, "share_of_its_oxygens_on_Si": 0.61, "share_of_its_oxygens_on_Hf": 0.44}, "Mg": {"effective_coordination_number": 3.94, "oxygen_bond_angstrom": 2.008, "share_of_its_oxygens_on_Si": 0.64, "share_of_its_oxygens_on_Hf": 0.45}}, "Si_O_Si_bridges": 39, "oxygens_on_one_Si": 18, "O_O_bonds": 0}, "structure_from_the_learned_potentials": {"cell_angstrom": [10.5, 10.5, 29.0], "elements": "O Si O O O O Si O O O Si O O O Si O O Si O Si O Si O O O Si O Si Si O Si Si O O O O Si O O O O O Si O O O O O Si Si Si Si O O O O O O O O Si O O Si Si Si O O Si O Si O Hf O O O Hf Hf Hf O O O Hf Hf O O O Hf Hf O O Hf O O O O Hf O O Hf Hf Hf O O O O O O Hf O Hf O O O O O Hf O Hf Hf O Hf O Hf O O O O O O Hf O Hf O O O O O Hf Hf O O O O Mg O Be Mg O Be Be Be O Be Mg Mg Mg O O O O O O O O O Be Mg", "tags": "101011110110010110111010100010111101110000100001001010100100000101101100222222211122122112121111122112221122211121212121212121212211221212111211111111111111111111111111", "positions_angstrom": [[4.385, 0.974, 11.271], [9.276, 6.598, 9.203], [9.87, 10.035, 12.277], [2.996, 5.014, 5.486], [7.907, 1.369, 11.97], [9.353, 4.824, 12.87], [0.519, 4.949, 12.755], [0.547, 1.376, 13.541], [1.563, 6.036, 7.217], [8.724, 6.201, 10.683], [0.558, 0.651, 12.089], [9.256, 2.443, 7.771], [2.486, 1.594, 9.211], [4.471, 7.811, 14.698], [8.118, 1.306, 7.66], [7.339, 9.428, 11.917], [6.674, 1.709, 16.144], [5.619, 5.34, 8.757], [1.951, 0.034, 11.419], [3.075, 0.481, 10.308], [0.688, 4.254, 14.262], [3.418, 9.474, 7.74], [6.79, 8.43, 18.947], [8.483, 7.932, 8.685], [3.28, 0.904, 13.862], [4.455, 5.193, 6.189], [5.246, 6.572, 5.827], [1.819, 4.564, 6.554], [4.44, 0.484, 12.926], [4.248, 5.209, 7.847], [4.716, 4.521, 14.51], [0.156, 3.164, 10.527], [6.138, 3.646, 14.529], [1.069, 3.983, 11.608], [0.328, 7.123, 9.15], [4.674, 4.925, 12.964], [3.68, 8.143, 13.31], [3.312, 3.694, 14.757], [0.644, 3.569, 9.058], [4.739, 2.2, 7.903], [10.146, 8.079, 6.776], [4.772, 8.794, 7.165], [8.395, 4.792, 11.458], [6.522, 4.073, 8.238], [7.016, 1.912, 6.626], [3.622, 9.763, 9.343], [6.17, 6.789, 8.285], [4.481, 9.385, 12.673], [5.922, 2.996, 7.147], [5.887, 7.631, 6.912], [8.324, 10.482, 12.683], [8.675, 8.676, 7.259], [4.648, 4.088, 17.943], [8.685, 10.321, 7.308], [0.149, 1.618, 10.864], [0.257, 4.085, 6.451], [2.465, 3.141, 7.075], [9.131, 3.658, 10.588], [2.119, 8.528, 7.594], [7.323, 1.287, 9.074], [10.026, 3.853, 7.904], [3.101, 0.407, 7.007], [5.366, 3.873, 5.887], [5.022, 6.048, 11.794], [0.922, 7.451, 7.656], [1.876, 4.071, 15.414], [6.294, 6.954, 11.968], [9.201, 5.213, 8.304], [7.226, 3.169, 15.671], [5.058, 5.394, 10.286], [3.167, 1.871, 7.755], [7.318, 8.254, 6.422], [10.001, 2.486, 21.984], [8.646, 9.49, 23.445], [3.396, 5.986, 23.454], [8.646, 5.986, 23.446], [10.014, 5.985, 21.977], [7.345, 4.234, 23.083], [10.014, 9.487, 21.976], [9.536, 7.762, 17.512], [6.022, 9.672, 15.854], [4.248, 9.519, 19.696], [2.099, 7.736, 23.084], [7.351, 7.737, 23.076], [1.618, 8.135, 16.62], [8.588, 0.75, 21.494], [6.196, 2.488, 23.512], [0.52, 2.396, 18.061], [8.503, 7.639, 19.33], [3.338, 4.228, 21.503], [2.136, 5.882, 18.96], [2.092, 0.738, 23.091], [9.767, 6.026, 19.882], [4.355, 7.581, 17.684], [6.736, 0.463, 18.562], [8.148, 0.125, 14.324], [5.561, 9.47, 17.796], [0.944, 2.486, 23.514], [5.867, 4.234, 21.699], [5.84, 2.351, 18.064], [3.348, 4.352, 19.419], [4.762, 5.986, 21.982], [0.618, 4.234, 21.701], [6.206, 5.991, 23.504], [1.377, 2.695, 16.177], [7.377, 2.73, 19.322], [3.35, 7.738, 21.5], [5.866, 0.74, 21.7], [4.75, 2.488, 21.991], [9.849, 2.443, 19.844], [3.232, 0.86, 19.369], [4.602, 5.995, 19.855], [6.207, 9.485, 23.506], [1.578, 0.576, 18.291], [5.877, 7.738, 21.688], [2.097, 2.782, 19.247], [7.345, 0.739, 23.083], [4.387, 0.826, 17.735], [4.761, 9.488, 21.984], [8.633, 7.387, 15.492], [3.388, 2.489, 23.472], [3.187, 7.612, 19.401], [8.589, 4.227, 21.495], [8.68, 4.334, 19.312], [0.955, 5.99, 23.508], [1.559, 8.644, 19.231], [3.395, 9.489, 23.456], [4.586, 2.398, 19.86], [0.618, 0.741, 21.7], [3.337, 0.75, 21.505], [5.792, 5.903, 17.58], [7.262, 7.952, 14.144], [2.093, 4.233, 23.09], [8.638, 2.488, 23.463], [0.651, 10.284, 15.786], [0.629, 7.737, 21.691], [7.39, 5.831, 18.899], [8.601, 7.738, 21.49], [8.485, 0.866, 19.363], [0.494, 9.427, 17.751], [9.483, 9.528, 19.66], [0.954, 9.484, 23.507], [6.744, 7.248, 16.462], [0.96, 6.433, 12.644], [0.598, 6.06, 17.642], [4.792, 5.531, 15.759], [6.014, 8.168, 15.157], [6.789, 0.417, 10.59], [1.915, 5.421, 16.257], [1.09, 8.816, 15.246], [6.955, 8.095, 12.617], [9.407, 4.373, 14.537], [3.709, 7.024, 12.134], [6.589, 0.419, 14.972], [1.882, 1.12, 14.969], [6.705, 2.658, 12.764], [9.683, 1.066, 15.043], [6.974, 4.305, 11.866], [10.324, 8.039, 14.581], [2.138, 8.428, 13.876], [5.828, 1.014, 13.579], [9.037, 5.556, 15.415], [7.004, 4.04, 17.02], [9.576, 0.95, 17.642], [10.114, 4.226, 17.905], [8.693, 2.995, 14.988], [0.831, 7.642, 13.479], [3.216, 7.001, 16.042]]}, "structure_after_r2SCAN": {"cell_angstrom": [10.5, 10.5, 29.0], "elements": "O Si O O O O Si O O O Si O O O Si O O Si O Si O Si O O O Si O Si Si O Si Si O O O O Si O O O O O Si O O O O O Si Si Si Si O O O O O O O O Si O O Si Si Si O O Si O Si O Hf O O O Hf Hf Hf O O O Hf Hf O O O Hf Hf O O Hf O O O O Hf O O Hf Hf Hf O O O O O O Hf O Hf O O O O O Hf O Hf Hf O Hf O Hf O O O O O O Hf O Hf O O O O O Hf Hf O O O O Mg O Be Mg O Be Be Be O Be Mg Mg Mg O O O O O O O O O Be Mg", "tags": "101011110110010110111010100010111101110000100001001010100100000101101100222222211122122112121111122112221122211121212121212121212211221212111211111111111111111111111111", "positions_angstrom": [[4.5, 1.003, 11.176], [9.276, 6.598, 9.203], [10.023, 9.96, 12.211], [2.996, 5.014, 5.486], [8.083, 1.338, 11.89], [9.518, 4.885, 12.851], [0.681, 4.998, 12.652], [0.643, 1.336, 13.496], [1.563, 6.036, 7.217], [8.789, 6.227, 10.704], [0.665, 0.627, 12.042], [9.256, 2.443, 7.771], [2.486, 1.594, 9.211], [4.608, 7.794, 14.57], [8.118, 1.306, 7.66], [7.474, 9.414, 11.851], [6.876, 1.722, 15.968], [5.619, 5.34, 8.757], [2.078, 0.044, 11.43], [3.144, 0.508, 10.277], [0.918, 4.39, 14.183], [3.418, 9.474, 7.74], [7.13, 8.446, 18.893], [8.483, 7.932, 8.685], [3.436, 1.139, 13.74], [4.455, 5.193, 6.189], [5.246, 6.572, 5.827], [1.819, 4.564, 6.554], [4.561, 0.585, 12.834], [4.248, 5.209, 7.847], [4.97, 4.583, 14.431], [0.224, 3.135, 10.523], [6.374, 3.701, 14.44], [1.186, 3.928, 11.583], [0.328, 7.123, 9.15], [4.829, 5.093, 12.942], [3.788, 8.196, 13.218], [3.581, 3.752, 14.656], [0.644, 3.569, 9.058], [4.739, 2.2, 7.903], [10.146, 8.079, 6.776], [4.772, 8.794, 7.165], [8.508, 4.823, 11.474], [6.522, 4.073, 8.238], [7.016, 1.912, 6.626], [3.622, 9.763, 9.343], [6.17, 6.789, 8.285], [4.562, 9.48, 12.663], [5.922, 2.996, 7.147], [5.887, 7.631, 6.912], [8.486, 10.448, 12.589], [8.675, 8.676, 7.259], [4.895, 4.025, 17.763], [8.685, 10.321, 7.308], [0.228, 1.582, 10.827], [0.257, 4.085, 6.451], [2.465, 3.141, 7.075], [9.213, 3.648, 10.649], [2.119, 8.528, 7.594], [7.323, 1.287, 9.074], [10.026, 3.853, 7.904], [3.101, 0.407, 7.007], [5.366, 3.873, 5.887], [5.078, 6.139, 11.7], [0.922, 7.451, 7.656], [2.126, 4.064, 15.265], [6.342, 7.06, 11.756], [9.201, 5.213, 8.304], [7.456, 3.189, 15.562], [5.068, 5.353, 10.278], [3.167, 1.871, 7.755], [7.318, 8.254, 6.422], [10.348, 2.42, 21.74], [8.993, 9.424, 23.2], [3.742, 5.919, 23.21], [8.993, 5.919, 23.202], [10.361, 5.918, 21.733], [7.692, 4.167, 22.839], [10.361, 9.421, 21.731], [9.764, 7.794, 17.33], [6.174, 9.694, 15.626], [4.691, 9.446, 19.539], [2.446, 7.669, 22.84], [7.698, 7.67, 22.831], [1.815, 8.019, 16.581], [8.934, 0.684, 21.25], [6.543, 2.422, 23.268], [0.806, 2.381, 17.842], [8.804, 7.584, 19.13], [3.685, 4.162, 21.259], [2.381, 5.923, 18.876], [2.438, 0.672, 22.847], [10.084, 5.947, 19.634], [4.571, 7.575, 17.533], [7.08, 0.396, 18.262], [8.306, 0.085, 14.23], [5.914, 9.34, 17.598], [1.291, 2.42, 23.269], [6.214, 4.167, 21.455], [6.082, 2.249, 17.917], [3.573, 4.296, 19.196], [5.109, 5.92, 21.737], [0.965, 4.167, 21.457], [6.553, 5.925, 23.26], [1.605, 2.675, 15.962], [7.653, 2.63, 19.171], [3.697, 7.672, 21.256], [6.212, 0.674, 21.455], [5.096, 2.421, 21.746], [10.144, 2.39, 19.612], [3.46, 0.66, 19.115], [4.926, 5.946, 19.582], [6.554, 9.418, 23.261], [1.91, 0.641, 17.827], [6.224, 7.671, 21.443], [2.357, 2.728, 19.06], [7.691, 0.672, 22.838], [4.674, 0.696, 17.559], [5.108, 9.421, 21.739], [8.774, 7.392, 15.375], [3.734, 2.423, 23.228], [3.444, 7.636, 19.209], [8.935, 4.161, 21.251], [8.926, 4.269, 19.046], [1.301, 5.923, 23.264], [2.118, 9.09, 19.131], [3.742, 9.423, 23.211], [4.838, 2.287, 19.642], [0.965, 0.674, 21.456], [3.684, 0.683, 21.26], [6.014, 5.879, 17.525], [7.383, 7.856, 14.016], [2.44, 4.167, 22.846], [8.985, 2.422, 23.219], [0.808, 10.144, 15.641], [0.975, 7.67, 21.447], [7.682, 5.824, 18.743], [8.948, 7.672, 21.246], [8.774, 0.812, 19.138], [0.771, 9.456, 17.61], [9.885, 9.488, 19.44], [1.301, 9.417, 23.262], [6.902, 7.428, 16.478], [1.098, 6.478, 12.423], [0.843, 6.031, 17.489], [5.095, 5.574, 15.696], [6.149, 8.194, 14.994], [6.829, 0.378, 10.57], [2.212, 5.343, 16.222], [1.236, 8.686, 15.142], [7.092, 8.073, 12.491], [9.566, 4.414, 14.463], [3.773, 7.118, 12.016], [6.752, 0.436, 14.801], [2.03, 1.009, 14.849], [6.909, 2.652, 12.654], [9.813, 1.033, 14.994], [7.09, 4.364, 11.898], [10.482, 7.924, 14.469], [2.247, 8.448, 13.795], [5.987, 1.059, 13.448], [9.098, 5.548, 15.371], [7.293, 4.002, 16.964], [9.845, 0.933, 17.416], [10.37, 4.195, 17.67], [8.919, 3.001, 14.884], [0.954, 7.668, 13.288], [3.448, 6.949, 15.938]]}, "run_times": ["melt and quench of 2 cells with the learned potential PET-MAD, 64 runs (168 atoms): 2,767 to 6,503 s each on 4 vCPUs (AMD EPYC, Intel Xeon).", "r²SCAN relaxation, 128 runs (168 atoms): 121 to 727 s each on 16 vCPUs (AMD EPYC, Intel Xeon).", "HSE06 single point, 4 runs (168 atoms): 395 to 955 s each on 16 vCPUs (AMD EPYC, Intel Xeon)."]}